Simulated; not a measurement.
{"formula": "YCm4N5", "space_group": "I4/m", "property": "electric field gradients and quadrupole couplings", "method": {"name": "r²SCAN", "program": "dft", "known_error": "In our tests on 74 crystals, none a known magnet or with a U, 83 quadrupole couplings lay typically 10% from the measured ones, but small ones can be far off, and in four salts with nearly degenerate d orbitals Fe's Mössbauer splittings were mostly 1.6 to 3 times too large."}, "notes": ["The gradients are for atoms at rest. Vzz is the tensor's principal value of largest size. A coupling is the size of eQVzz/h, for the isotope's tabulated quadrupole moment Q (Stone, IAEA, INDC(NDS)-0833, 2021). A site's number counts its element's sites in the structure's order.", "Spin–orbit coupling is left out, which can move the gradients at and beside Cm. In our tests it moved some heavy elements' by next to nothing, and Bi's in Bi₂Se₃ by over half.", "The gradients are those of the magnetic state, whose order, uneven filling of the orbitals or slight distortion can give a site a gradient or an asymmetry that the structure's symmetry forbids. Where it makes a site's atoms differ, the largest is given. An NQR line leaves out the hyperfine field of that order, which would split it.", "The remaining notes are on the crystal's structure and ground state.", "Nearly all the compounds of Cm from which the hull is built are copies of like elements' compounds, so a missing competing phase is likelier than usual.", "r²SCAN can choose the wrong magnetic order in a metal."], "caution": "Some of these results are doubtful; see the notes after them.", "structure": {"cell": {"a": 7.92, "c": 5.008}, "sites": [["Y", "2a", 0, 0, 0], ["Cm", "8h", 0.2009, 0.3995, 0], ["N", "2b", 0, 0, 0.5], ["N", "8h", 0.099, 0.7045, 0]], "relaxed_in": "r²SCAN", "starting_structure": "a guess, made by putting other elements into another crystal's structure, with its cell estimated from like compounds, by learned potentials and a fit to DFT's volumes"}, "values": {"sites": {"Y": {"Vzz_1e21_V_per_m2": 1.83, "asymmetry": 0.0}, "Cm": {"Vzz_1e21_V_per_m2": null}, "N1": {"Vzz_1e21_V_per_m2": 0.58, "asymmetry": 0.0, "Vzz_axis": "along c (towards a neighbouring Y)", "isotope": "14N", "quadrupole_coupling_size_MHz": 0.288, "highest_NQR_line_MHz": 0.216}, "N2": {"Vzz_1e21_V_per_m2": 0.3, "asymmetry": 0.06, "Vzz_axis": "at right angles to c (along its bonds to Cm and Y)", "isotope": "14N", "quadrupole_coupling_size_MHz": 0.147, "highest_NQR_line_MHz": 0.112}}}, "ground_state": {"method": "r²SCAN", "program": "dft", "energy_above_hull_meV_per_atom": 8, "magnetic_order": "ferromagnetic"}, "notes_on_the_results": {"notes": ["In 10²¹ V/m², Vzz comes out as +4.47 (asymmetry 0.11) at Cm. That isn't given as a value, since the f shell may be partly filled, and this calculation can't be relied on for which of its orbitals are filled.", "By Löwdin's projections, N1's p orbital along the axis of Vzz holds 1.39 electrons, and the two across it 1.39 each on average; N2's p orbital along the axis of Vzz holds 1.38 electrons, and the two across it 1.38 each on average. These counts move charge from anions to cations, so they compare only between sites with like neighbours, and to about 0.03 electron. In our tests an imbalance of under 0.2 electron followed the gradient poorly.", "At Y, a coarser mesh of k-points may change the gradient by up to a quarter, or by 0.04 × 10²¹ V/m² where it is small."]}, "run_times": {"this_property": ["r²SCAN single point with electric field gradients, 2 runs (10 atoms, spin-polarised): 1.9 min (1,215 k-points) and 2.1 min (2,592 k-points) on 16 vCPUs (Intel Xeon).", "r²SCAN single point (10 atoms, 768 k-points, spin-polarised): 24 s on 16 vCPUs (AMD EPYC).", "Together these used 71 vCPU-minutes."]}}